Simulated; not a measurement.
{"formula": "VN", "space_group": "Fm-3m", "property": "the formation energy and the cohesive energy", "method": {"name": "the RPA on formation and cohesion, starting from the crystal as relaxed in r²SCAN", "program": "VASP 6.6.1", "as_run": ["VASP calculated the energy by the RPA, with exact exchange, on r²SCAN's orbitals, for the structure that r²SCAN relaxed, and moved no atom."], "by_quantity": ["formation energy: RPA"], "in_general": "Exact exchange plus correlation in the random-phase approximation (RPA), on r²SCAN's orbitals, for the relaxed crystal, its elements and most free atoms, without vibrations. It takes metals and magnets. In our tests it missed 41 measured formation enthalpies by 0.05 eV per atom on average, and r²SCAN by 0.07. Twelve light insulators' cohesive energies were 0.1 to 0.4 eV per atom below the measurements in Goldzak et al. (2022). VASP gives the exchange and correlation energies. In a second check, our DFT code repeats them for the crystal and most elements, but no free atom. Our own scripts combine and extrapolate runs with several cutoffs, k-meshes, boxes and frozen cores.", "caveats": ["In our two tests on magnetic alloys the RPA was no surer than r²SCAN: both came within 0.02 eV per atom of CoPt's measured formation enthalpy, and bound FePt about 0.1 too strongly.", "The error is judged from the changes with the k-mesh and from tests against a second program. It leaves out the RPA's own error.", "The RPA's orbitals, r²SCAN's and not PBEsol's, were chosen here partly because they matched measured energies and volumes slightly better, in tests that may have included this crystal."]}, "notes": ["VASP calculated the energy by the RPA, with exact exchange, on r²SCAN's orbitals, for the structure that r²SCAN relaxed, and moved no atom.", "In our two tests on magnetic alloys the RPA was no surer than r²SCAN: both came within 0.02 eV per atom of CoPt's measured formation enthalpy, and bound FePt about 0.1 too strongly.", "The error is judged from the changes with the k-mesh and from tests against a second program. It leaves out the RPA's own error. The calculations went as far as 100 k-points for VN, with reduced cutoffs on the finest mesh."], "caution": "Some of these results are doubtful; see the notes after them.", "values": {"formation_energy_by_the_RPA_in_eV_per_atom": -0.99, "cohesive_energy_by_the_RPA_in_eV_per_atom": null}, "structure": {"cell": {"a": 4.148}, "sites": [["V", "4a", 0, 0, 0], ["N", "4b", 0.5, 0.5, 0.5]], "relaxed_in": "r²SCAN", "starting_structure": "a measured one from the Crystallography Open Database"}, "notes_on_the_results": {"notes": ["Formation energy by the RPA: −0.99 ± 0.04 eV per atom, from bcc V (space group Im-3m) and N₂ molecules, whose energies were found beforehand. Solid V is as r²SCAN+rVV10 relaxed it.", "r²SCAN itself gives a formation energy of −1.223 eV per atom. In our tests on six d metals' nitrides with a sound measurement, the RPA came within 0.03 eV per atom for TiN and Mo₂N and bound the others 0.05 to 0.20 too weakly, and r²SCAN missed by 0.01 to 0.19, on either side. In a wider test, of 13, the RPA on r²SCAN's orbitals missed by up to 0.39, and r²SCAN by up to 0.26.", "There is no cohesive energy by the RPA, since this set-up has no energy for a free atom of V. r²SCAN itself gives a cohesive energy of 5.95 eV per atom.", "VN was run with spin, in the magnetic order that it was relaxed in, and r²SCAN's orbitals give it up to 1.2 μB on an atom."], "on_the_method": {"caveats": ["In our tests on six d metals' nitrides with a sound measurement, the RPA came within 0.03 eV per atom for TiN and Mo₂N and bound the others 0.05 to 0.20 too weakly, and r²SCAN missed by 0.01 to 0.19, on either side. In a wider test, of 13, the RPA on r²SCAN's orbitals missed by up to 0.39, and r²SCAN by up to 0.26."], "uncertainty_of_the_calculation": {"formation energy": "0.04 eV per atom"}}}, "run_times": {"this_calculation": ["Choice of k-meshes: 1 s on 4 vCPUs (AMD EPYC).", "VASP, r²SCAN ground state, 2 runs (4 atoms, spin-polarised): 19 s (18 k-points) and 4.8 min (10,368 k-points) on 16 vCPUs (AMD EPYC).", "VASP, RPA@r²SCAN total energy with its ground state (4 atoms, 18 k-points, 540 eV cutoff, all bands, 360 eV response cutoff, spin-polarised): 6.3 min on 16 vCPUs (AMD EPYC).", "VASP, RPA@r²SCAN total energy at reduced cutoffs with its ground state, 3 runs (4 atoms, 400 eV cutoff, bands to 220 eV, 150 eV response cutoff, spin-polarised): from 63 s (18 k-points) to 6.2 min (100 k-points) on 16 vCPUs (AMD EPYC), summing to 9.7 min.", "Together these used 5.7 vCPU-hours."]}}